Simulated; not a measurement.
{"formula": "TlCaCo2Cl8", "space_group": "P-1", "property": "a calculation that gave no result", "of": {"calculation": "a core-hole calculation", "settings": {"element": "Co", "functional": "hse06"}}, "method": {"name": "a core-hole calculation in HSE06, for the crystal as relaxed in r²SCAN+U+rVV10 (U = 2.3 eV on Co)", "program": "dft"}, "notes": ["The remaining notes are on the crystal's structure and ground state.", "In our tests on five chlorides and bromides, the gap in r²SCAN with a U was up to 1.5 eV too narrow.", "r²SCAN+U+rVV10 can choose the wrong magnetic order, or give one to a crystal that really has none."], "caution": "The crystal's structure or ground state is in some doubt; see the notes after the results.", "structure": {"cell": {"a": 6.291, "b": 6.373, "c": 9.525, "alpha": 71.59, "beta": 72.47, "gamma": 60.49}, "sites": [["Tl", "1a", 0, 0, 0], ["Ca", "1h", 0.5, 0.5, 0.5], ["Co", "2i", 0.2515, 0.2471, 0.2431], ["Cl", "2i", 0.1031, 0.7901, 0.6809], ["Cl", "2i", 0.2013, 0.5749, 0.3142], ["Cl", "2i", 0.3474, 0.303, 0.9965], ["Cl", "2i", 0.4321, 0.0998, 0.672]], "relaxed_in": "r²SCAN+U+rVV10 (U = 2.3 eV on Co)", "starting_structure": "a calculated one from the Alexandria database"}, "ground_state": {"method": "r²SCAN+U+rVV10", "program": "dft", "energy_above_hull_meV_per_atom": 129, "magnetic_order": "antiferromagnetic", "kind_of_order_is_decided_in_this_method": false}, "notes_on_the_results": {"notes": ["The supercell needed more memory than a run is given here.", "The remaining notes are on the crystal's structure and ground state.", "The crystal's relaxation began in space group R-3 with 12 atoms in the primitive cell, and didn't keep that symmetry.", "The magnetic order is undecided, since the lowest states are too close to rank with confidence."]}, "run_times": {"this_calculation": ["HSE06 single point (24 atoms, 16 k-points, spin-polarised): 28 min on 16 vCPUs (Intel Xeon).", "PBEsol+U DFPT permittivity and Born charges with their ground state (24 atoms, 72 k-points, 160-point k-mesh for the density and further k-points of its own for the field's response, spin-polarised): 17 min on 32 vCPUs (Intel Xeon).", "pydefect, image-charge correction: 2 s on 4 vCPUs (AMD EPYC).", "HSE06 ΔSCF core-level binding energy from a ground state and a core-hole run, out of memory (48 atoms, 8 k-points, spin-polarised): 31 s on 32 vCPUs (Intel Xeon).", "Together these used 17 vCPU-hours."]}}